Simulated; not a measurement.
{"formula": "TiGeTe6", "space_group": "C2/m", "property": "point defect", "of": {"defect": "Te vacancy", "site": ["Te", "4i", 0.3456, 0, 0.9812]}, "method": {"name": "HSE06 supercell at one k-point, with the atoms held where r²SCAN+rVV10 left them after a search in PBEsol, and corrected for its size", "program": "VASP 6.6.1, with our DFT code for the band gap and the permittivities, and pydefect 0.10.1 for the correction", "known_error": "Seven anion vacancies' levels were 0.5 eV from measured ones on average."}, "notes": ["Only the nearest neighbours are listed, so longer bonds may be left out."], "caution": "Some of these results are doubtful; see the notes after them.", "values": {"host_band_gap_eV": 0.56}, "structure": {"cell": {"a": 14.289, "b": 3.916, "c": 17.631, "beta": 104.96}, "sites": [["Ti", "4i", 0.2357, 0, 0.2598], ["Ge", "4i", 0.2203, 0, 0.4066], ["Te", "4i", 0.0893, 0, 0.1163], ["Te", "4i", 0.1281, 0, 0.6545], ["Te", "4i", 0.1831, 0, 0.8202], ["Te", "4i", 0.3456, 0, 0.9812], ["Te", "4i", 0.3746, 0, 0.5361], ["Te", "4i", 0.4149, 0, 0.7459]], "relaxed_in": "r²SCAN+rVV10", "starting_structure": "a calculated one from the Materials Project"}, "ground_state": {"method": "r²SCAN+rVV10", "program": "our DFT code", "energy_above_hull_meV_per_atom": 0, "magnetic_order": "none"}, "notes_on_the_results": {"notes": ["Charges from +2 to −2 were calculated, in a supercell of 80 atoms whose images lie 12.1 Å apart. There, at one mean-value k-point, away from Γ, VASP relaxed 19 defect structures with PBEsol, and then, with r²SCAN+rVV10, the best at each charge that the defect held. A relaxation stops, often at its first step in the second functional, once it is predicted to gain under 4 meV more in the first or 8 meV in the second, and that gain is counted. One that runs out of steps may have up to 50 meV left. The size correction (after Kumagai and Oba) uses a static permittivity of 9 to 66 by axis, from our DFT code's perturbation theory with r²SCAN. That functional gives this crystal a direct gap of only 0.53 eV, so the permittivity is a rough one, from a coarse k-mesh that avoids the points of high symmetry. Of three sites it is on the one that is lowest at a charge of 0, by 0.15 and 1.17 eV in PBEsol. Its other charges were started only there, and on another site its levels may differ. Of the six sites that Te has, only three were calculated.", "VASP then ran HSE06 on two of the defect's structures and on the perfect cell, with the atoms held. Those are the states that were stable in r²SCAN or might become so, and the hybrid hasn't tested any other charge. The valence-band top is the perfect cell's highest level, moved by r²SCAN's step from its k-point to the true top, and the gap of 0.6 eV is HSE06's by our DFT code. These values leave out spin–orbit coupling, which narrows the ground state's gap by 0.05 eV.", "As the Fermi level rises through the gap, the defect's charge seems to go from 0 to −2. (0/−2) isn't settled: at a charge of −1, its hole might trap itself in so polar a crystal, and no distortion that would trap it was calculated. Whatever that state's energy, the charges 0 and −2 cross 0.43 eV above the valence-band top and 0.13 eV below the conduction-band bottom. The charge of 0 may not be stable at all, since the state at a charge of −1 may lie lower. No positive state was found to be stable in the gap.", "Counting from the valence-band top, the study from r²SCAN+rVV10's energies, in the same gap, has (0/−2) unsettled at 0.36 eV. Not all of that study's levels are settled.", "At a charge of 0, its 3 nearest Te (at first 2.91 to 3.17 Å away) move by up to 0.2 Å outwards and 0.3 Å inwards, and two Te have formed a bond of 3.27 Å. At a charge of −2, one Te atom nearby moves 1.3 Å, to lie between two empty sites, and then has 3 Te at 2.99 to 3.09 Å and 1 Ti at 3.22 Å.", "The study in r²SCAN has these doubts, which the hybrid hasn't tested. A separate search, for the crystal's doping limits, found this defect lower, with a formation energy at the valence-band top of 0.43 eV at a charge of +2, though perhaps on another site. So a stable charge or a level may be missing or wrong here.", "The remaining notes are on the crystal's structure and ground state.", "In r²SCAN+rVV10, a gap as narrow as this crystal's is often half the real one, or less."]}, "run_times": {"this_property": ["Our DFT code, r²SCAN single point (16 atoms, 24 k-points): 12 s on 4 vCPUs (AMD EPYC).", "Our DFT code, r²SCAN single point (16 atoms, 90 k-points): 7 s on 16 vCPUs (AMD EPYC).", "Our DFT code, r²SCAN single point with band energies, 4 runs (16 atoms, 60 k-points): from 11 s (bands at 11 k-points) to 37 s (bands at 88 k-points) on 16 vCPUs (AMD EPYC), summing to 91 s.", "Our DFT code, HSE06 single point with band energies (16 atoms, 40 k-points, bands at 9 k-points): 6.9 min on 32 vCPUs (AMD EPYC).", "Our DFT code, HSE06 single point (16 atoms, 40 k-points): 4.3 min on 32 vCPUs (AMD EPYC).", "Our DFT code, r²SCAN single point with band energies (16 atoms, 48 k-points, bands at 4 k-points): 25 s on 4 vCPUs (AMD EPYC).", "Our DFT code, r²SCAN DFPT permittivity and Born charges with their ground state (16 atoms, 24 k-points): 7.0 min on 16 vCPUs (AMD EPYC).", "Our DFT code, r²SCAN DFPT Γ-point phonons with their ground state (16 atoms, 24 k-points): 36 min on 16 vCPUs (AMD EPYC).", "pydefect, finite-size charge corrections, 17 runs: 2 to 5 s each on 4 vCPUs, summing to 57 s.", "Its runs, timed or not, include those on the perfect crystal, and the semilocal search for the defect's structures."]}}